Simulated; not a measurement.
{"formula": "PtSi", "space_group": "Pnma", "property": "relaxed structure and ground state", "method": {"name": "revPBE+D3", "program": "dft", "in_general": "The crystal is relaxed with density functional theory in a plane-wave PAW code, using revPBE+D3, with spin. That is revPBE, a GGA functional, with the D3(BJ) correction for dispersion forces. DFT starts from a learned potential's guess (PET-MAD or PET-OMat) where that lies near the starting structure, and from the starting structure too where the guess goes far. A few collinear magnetic orders are tried wherever a moment survives, and the relaxation keeps the starting symmetry unless such an order lowers it. All this is at 0 K, for perfectly ordered crystals, without zero-point energy, spin–orbit coupling or a Hubbard U."}, "values": {"volume_Å3_per_atom": 14.56, "density_g_per_cm3": 12.73, "formation_energy_eV_per_atom": -0.748, "band_gap_eV": 0.0, "magnetic_order": "none"}, "structure": {"cell": {"a": 5.541, "b": 3.564, "c": 5.899}, "sites": [["Pt", "4c", -0.001, 0.25, 0.1913], ["Si", "4c", 0.3247, 0.25, 0.9175]], "relaxed_in": "revPBE+D3", "starting_structure": "a measured one from the Crystallography Open Database", "before_relaxation": {"space_group": "Pnma", "cell": {"a": 5.577, "b": 3.587, "c": 5.916}, "sites": [["Pt", "4c", 0.0044, 0.25, 0.1922], ["Si", "4c", 0.323, 0.25, 0.917]]}}, "measured": ["Measured at an unlisted temperature: a = 5.577 Å, b = 3.587 Å and c = 5.916 Å (Graeber et al., Acta Crystallographica B 29, 1991, 1973; COD 2106969). The relaxed volume is 1.6% smaller. In the measured cell, the relaxed fractional coordinates put every atom within 0.04 Å of its measured place."], "notes_on_the_results": {"notes": ["Relaxed PtSi: space group Pnma, 8 atoms in the primitive cell, 14.56 Å³ per atom, 12.73 g/cm³", "Neighbours: Pt has 6 Si at 2.42 to 2.61 Å and 4 Pt (2 at 2.86 and 2 at 2.88 Å). Si has 6 Pt at 2.42 to 2.61 Å and 2 Si at 2.81 Å.", "Formation energy: −0.748 eV per atom, from fcc Pt (space group Fm-3m) and Si (space group Fd-3m).", "Magnetism: no moments. No lower state came from starting with parallel spins.", "Band gap (revPBE+D3): none, so it is a metal. Its electrons could fill whole bands, but these overlap the next by at least 1.63 eV. The density of states at the Fermi level, averaged over about 0.1 eV, is 0.23 per eV per atom."]}, "run_times": {"this_calculation": ["revPBE+D3 single point, 5 runs (8 atoms): from 4 s (280 k-points, light settings) to 18 s (720 k-points) on 4 vCPUs (Intel Xeon), summing to 49 s.", "revPBE+D3 relaxation (8 atoms, 320 k-points, 8 steps): 17 s on 4 vCPUs (Intel Xeon).", "revPBE+D3 relaxation (8 atoms, 720 k-points, 4 steps): 7 s on 16 vCPUs (Intel Xeon).", "revPBE+D3 single point with band energies (8 atoms, 400 k-points, bands at 307 k-points): 17 s on 4 vCPUs (Intel Xeon).", "s-dftd3, D3 dispersion energies at several volumes (8 atoms): 1 s on 4 vCPUs (AMD EPYC).", "Together these used 7.5 vCPU-minutes."]}}